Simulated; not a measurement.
{"material": "amorphous Co₃₅Fe₂₇B₂₄Si₁₄", "nominal_atomic_percent": {"B": 24.0, "Co": 35.0, "Fe": 27.0, "Si": 14.0}, "how_its_cells_were_made": "The learned potential PET-OMat-S 1.0 cooled 4 melts of about 100 atoms (starting temperature 2400 to 2700 K) at 66 to 74 K/ps, with its pressure corrected to DFT's, to 45% of their starting temperature, and then to 300 K in a few ps. VASP, in r²SCAN at one k-point, with collinear spin from a ferromagnetic start, then relaxed each glass's atoms and volume at 0 K. So fast a quench leaves more disorder than a real glass has, and the composition may really crystallise or unmix.", "cell": "Number 4 of 4. One cell's values scatter about the glass's.", "atoms_in_the_cell": {"B": 24, "Co": 36, "Fe": 27, "Si": 14}, "structure": {"method": "A learned potential's quench, relaxed in r²SCAN by VASP.", "cubic_cell_side_angstrom": 9.979, "positions_angstrom": {"B": [[9.47, 9.47, 3.49], [7.93, 5.43, 6.93], [7.21, 0.33, 8.97], [6.04, 2.91, 9.86], [5.79, 8.43, 5.04], [4.52, 5.97, 8.73], [4.91, 5.47, 1.62], [8.84, 4.55, 9.72], [1.36, 4.94, 6.29], [6.74, 5.36, 5.4], [2.08, 1.23, 1.04], [6.03, 2.02, 5.96], [8.45, 9.76, 6.14], [6.73, 0.71, 3.19], [4.52, 2.1, 4.95], [0.03, 6.98, 8.67], [0.74, 5.73, 2.92], [6.49, 4.6, 2.0], [1.33, 2.24, 5.06], [7.61, 1.99, 9.41], [0.03, 9.68, 6.88], [3.1, 7.28, 5.99], [9.09, 6.84, 7.13], [3.14, 2.44, 1.95]], "Co": [[6.02, 1.99, 8.02], [7.77, 3.28, 1.04], [3.49, 5.54, 7.02], [3.66, 8.48, 4.37], [8.67, 1.27, 2.86], [1.25, 4.17, 4.35], [1.0, 8.8, 8.44], [5.43, 0.36, 4.79], [1.58, 6.69, 4.53], [3.28, 5.48, 0.29], [1.37, 1.89, 2.97], [7.67, 9.12, 4.33], [5.06, 9.8, 8.82], [7.67, 1.37, 5.11], [9.65, 5.06, 7.94], [0.19, 3.21, 6.51], [9.34, 7.31, 2.97], [4.86, 3.44, 1.49], [7.5, 3.86, 8.44], [3.48, 3.16, 3.76], [6.83, 8.64, 0.17], [6.62, 1.04, 1.02], [8.47, 1.42, 7.53], [4.68, 1.28, 2.73], [1.29, 1.19, 7.16], [2.86, 0.92, 4.75], [7.53, 3.62, 6.01], [1.99, 7.35, 2.18], [1.2, 6.78, 6.95], [1.82, 3.22, 0.66], [4.54, 8.72, 6.61], [1.96, 9.0, 6.16], [5.27, 5.03, 3.54], [2.69, 9.34, 0.38], [5.07, 6.62, 5.39], [0.03, 0.73, 5.06]], "Fe": [[5.08, 3.87, 5.87], [5.7, 8.81, 2.84], [0.54, 5.5, 0.57], [8.48, 8.74, 8.05], [9.84, 2.85, 8.98], [7.86, 4.83, 3.54], [4.0, 1.72, 0.01], [4.42, 3.75, 8.59], [6.04, 5.08, 9.93], [7.26, 7.45, 6.39], [9.61, 8.09, 5.46], [1.91, 4.88, 8.5], [5.98, 5.47, 7.41], [7.92, 6.46, 9.03], [1.33, 8.95, 3.9], [9.26, 7.89, 0.49], [9.89, 3.92, 2.32], [3.29, 7.61, 8.24], [6.54, 9.93, 6.86], [2.72, 3.25, 6.25], [2.63, 4.89, 2.44], [6.59, 6.79, 1.89], [4.68, 7.39, 0.45], [4.12, 1.35, 6.86], [6.38, 2.82, 3.61], [0.55, 9.64, 1.6], [9.34, 5.53, 5.33]], "Si": [[2.33, 2.54, 8.54], [9.74, 0.41, 9.2], [1.76, 7.3, 9.93], [9.89, 1.89, 1.09], [3.33, 5.2, 4.8], [2.91, 9.84, 2.58], [4.77, 9.69, 1.02], [9.19, 2.96, 4.42], [7.11, 6.96, 4.09], [5.87, 7.7, 8.29], [4.2, 6.94, 2.89], [8.0, 9.22, 1.97], [2.88, 0.02, 8.24], [8.39, 5.6, 1.42]]}}, "density": {"method": "The volume that VASP's r²SCAN gave after the learned potential's quench.", "known_error": "Against 31 measured amorphous metals it was 3% high on average, and its root-mean-square error in a change was 9%.", "g_per_cm3": 7.16}}